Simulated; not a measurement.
{"formula": "Ni2ScGeO6", "space_group": "P1", "property": "magnetic ordering temperature, exchange couplings and magnons", "method": {"name": "r²SCAN+U (U = 2.4 eV on Ni) fit to collinear orders' energies, with a classical Monte Carlo", "program": "The DFT code and UppASD 6.0.2", "known_error": "On oxides and fluorides with a U it was mostly too low, and came within a quarter of the measured ordering temperature for 7 of 9 in our first test but only 1 of 11 in a second, where it gave 0.1 to 2 times the measured one, and it was far too high for a ferromagnetic iodide."}, "notes": ["The couplings are from the energies of collinear orders, with the relaxed crystal held. 28 runs were made, in cells of up to 20 atoms. The k-meshes have 96 to 210 points.", "The magnons are from linear spin-wave theory without anisotropy.", "The Curie–Weiss temperature is much rougher than an ordering temperature, and can have the wrong sign where couplings compete.", "A coupling's neighbours are the number of such pairs that an atom of its first site has, on average.", "With a U the couplings and magnons may still be too strong. Classical spins order too low, which can hide that in the temperature.", "An element's sites are numbered as they come in the structure.", "The remaining notes are on the crystal's structure and ground state.", "In our tests on oxides of divalent Mn or Ni, the gap in r²SCAN with a U was mostly too narrow, by up to 1.8 eV.", "r²SCAN+U can choose the wrong magnetic order, or give one to a crystal that really has none."], "caution": "Some of these results are doubtful; see the notes after them.", "structure": {"cell": {"a": 4.94, "b": 4.993, "c": 5.387, "alpha": 62.63, "beta": 89.63, "gamma": 61.44}, "sites": [["Ni", "1a", 0, 0, 0], ["Ni", "1a", 0.492, 0.0223, 0.4677], ["Sc", "1a", 0.2066, 0.593, 0.602], ["Ge", "1a", 0.6921, 0.6135, 0.0699], ["O", "1a", 0.0673, 0.1473, 0.2574], ["O", "1a", 0.2956, 0.0891, 0.8007], ["O", "1a", 0.4265, 0.5084, 0.278], ["O", "1a", 0.6099, 0.5132, 0.7896], ["O", "1a", 0.7929, 0.8022, 0.2616], ["O", "1a", 0.8926, 0.8209, 0.7993]], "relaxed_in": "r²SCAN+U (U = 2.4 eV on Ni)", "starting_structure": "a calculated one from the Alexandria database"}, "values": {"neel_temperature_K": 90, "mean_field_temperature_K": 139, "curie_weiss_temperature_K": 58, "model_keeps_the_order": true, "magnon_bandwidth_meV": 89, "fastest_magnon_speed_km_per_s": 7.8, "slowest_magnon_speed_km_per_s": 5.6, "mean_spins_with_what_they_induce_μB": {"Ni1": 1.0, "Ni2": 2.0}, "chief_couplings": [{"pair": "Ni1–Ni2", "distance_Å": 3.54, "neighbours": 1, "spins": "parallel", "J_meV": 3.4}, {"pair": "Ni1–Ni2", "distance_Å": 3.59, "neighbours": 1, "spins": "parallel", "J_meV": 3.8}, {"pair": "Ni1–Ni2", "distance_Å": 3.68, "neighbours": 1, "spins": "opposed", "J_meV": -1.7}, {"pair": "Ni1–Ni2", "distance_Å": 3.75, "neighbours": 1, "spins": "parallel", "J_meV": 10.9}, {"pair": "Ni1–Ni2", "distance_Å": 3.75, "neighbours": 1, "spins": "parallel", "J_meV": 8.4}, {"pair": "Ni1–Ni2", "distance_Å": 3.87, "neighbours": 1, "spins": "opposed", "J_meV": -9.5}, {"pair": "Ni1–Ni1", "distance_Å": 4.99, "neighbours": 2, "spins": "opposed", "J_meV": 0.9}, {"pair": "Ni1–Ni1", "distance_Å": 5.07, "neighbours": 2, "spins": "opposed", "J_meV": 1.4}, {"pair": "Ni1–Ni1", "distance_Å": 5.41, "neighbours": 2, "spins": "opposed", "J_meV": 0.7}, {"pair": "Ni2–Ni2", "distance_Å": 5.39, "neighbours": 2, "spins": "parallel", "J_meV": 0.8}]}, "ground_state": {"method": "r²SCAN+U", "program": "dft", "energy_above_hull_meV_per_atom": 70, "magnetic_order": "antiferromagnetic"}, "notes_on_the_results": {"notes": ["They are fitted to E = −Σ J e·e over pairs of unit vectors, so a positive J favours parallel spins. There are 16 couplings, out to 5.4 Å, which take in those of longer bonds. Of the couplings, 6 are too small to tell from none, and taken as none. The fit misses the energies by 0.50 meV per spin, where those energies span 37 meV per spin. With only 7 of the couplings it misses by 1.1, so the others may be standing in for something else, and the results are rough.", "All of one atom's couplings add up to: Ni1 +31.8, Ni2 +39.5 meV. In such a sum each counts as positive where it favours this order. In the model, parallel spins lie 8.2 meV per spin above this order, with the structure held.", "In the model this order is stable against every small turn, so no spiral, canting or other order lies lower.", "With the same couplings, quantum spins that all had one S would have mean-field and Curie–Weiss temperatures (S + 1)/S times as large as these classical ones. But the model's moments differ in size, and if the real spins do too, no such factor holds."]}, "run_times": {"this_property": ["r²SCAN+U single point, 28 runs (spin-polarised): from 8 s (10 atoms, 210 k-points) to 54 s (20 atoms, 108 k-points) on 16 vCPUs, summing to 17 min.", "UppASD, classical Heisenberg Monte Carlo temperature scan with the model's ground state and spin waves (4 spins and 20 couplings per cell, supercells of some thousands of spins): 26 s on 16 vCPUs (AMD EPYC).", "Together these used 4.7 vCPU-hours."]}}